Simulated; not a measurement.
{"formula": "Li8GeO6", "space_group": "P6_3cm", "property": "infrared spectrum", "method": {"name": "r²SCAN, from the harmonic vibrations at Γ and the Born charges", "program": "dft", "known_error": "In our tests of r²SCAN on 200 measured infrared and Raman lines of 41 crystals, half of the frequencies were within 1.6% and nine in ten within 7%, soft ones worst, but no intensity was compared with a measurement."}, "notes": ["By symmetry, the optical modes are 15E2, seen in Raman spectra alone; 9A1 + 14E1, seen in both Raman and infrared spectra; and 5A2 + 5B1 + 10B2, seen in neither.", "Only a few kinds of bond are examined in naming a mode's motion, so it may also stretch others.", "The lines are at their harmonic, transverse frequencies. Stability away from Γ wasn't calculated. Intensities are areas, averaged over directions and for a mole of the formula as it's written. A relative one has the largest as 100, and is null where symmetry forbids the line. Brackets give the direction of the field that is absorbed. Only the main shares of the kinetic energy are given.", "The remaining notes are on the crystal's structure and ground state.", "The gap in r²SCAN is typically 20 to 30% too narrow, by our tests."], "caution": "The crystal's structure or ground state is in some doubt; see the notes after the results.", "values": {"infrared_active_lines": 23, "strongest_line_cm-1": 484, "its_intensity_km_per_mol": 1645, "total_intensity_km_per_mol": 6864, "highest_polar_longitudinal_frequency_cm-1": 820, "lines": [{"frequency_cm-1": 120, "symmetry": "E2", "relative_intensity": null, "raman_active": true, "kinetic_energy": "Ge 53%, O 38%", "motion": "shifts GeO₄ groups"}, {"frequency_cm-1": 159, "symmetry": "E2", "relative_intensity": null, "raman_active": true, "kinetic_energy": "O 54%, Li 46%"}, {"frequency_cm-1": 163, "symmetry": "B2", "relative_intensity": null, "raman_active": false, "kinetic_energy": "Ge 66%, O 27%", "motion": "shifts GeO₄ groups"}, {"frequency_cm-1": 191, "symmetry": "E1 (⊥ c)", "relative_intensity": 1, "raman_active": true, "kinetic_energy": "O 52%, Li 30%, Ge 18%"}, {"frequency_cm-1": 218, "symmetry": "A1 (∥ c)", "relative_intensity": 1, "raman_active": true, "kinetic_energy": "Li 59%, Ge 30%"}, {"frequency_cm-1": 227, "symmetry": "A2", "relative_intensity": null, "raman_active": false, "kinetic_energy": "O 86%"}, {"frequency_cm-1": 228, "symmetry": "E2", "relative_intensity": null, "raman_active": true, "kinetic_energy": "Li 62%, O 37%"}, {"frequency_cm-1": 248, "symmetry": "E1 (⊥ c)", "relative_intensity": 23, "raman_active": true, "kinetic_energy": "Li 64%, O 34%"}, {"frequency_cm-1": 257, "symmetry": "B2", "relative_intensity": null, "raman_active": false, "kinetic_energy": "O 55%, Li 42%"}, {"frequency_cm-1": 264, "symmetry": "B1", "relative_intensity": null, "raman_active": false, "kinetic_energy": "Li 78%, O 22%"}, {"frequency_cm-1": 283, "symmetry": "E1 (⊥ c)", "relative_intensity": 0, "raman_active": true, "kinetic_energy": "O 62%, Li 21%, Ge 17%"}, {"frequency_cm-1": 284, "symmetry": "E2", "relative_intensity": null, "raman_active": true, "kinetic_energy": "O 57%, Li 35%"}, {"frequency_cm-1": 292, "symmetry": "B2", "relative_intensity": null, "raman_active": false, "kinetic_energy": "Li 69%, O 25%"}, {"frequency_cm-1": 304, "symmetry": "B1", "relative_intensity": null, "raman_active": false, "kinetic_energy": "O 95%", "motion": "turns GeO₄ groups"}, {"frequency_cm-1": 311, "symmetry": "A2", "relative_intensity": null, "raman_active": false, "kinetic_energy": "Li 95%"}, {"frequency_cm-1": 314, "symmetry": "A1 (∥ c)", "relative_intensity": 24, "raman_active": true, "kinetic_energy": "Li 45%, O 45%"}, {"frequency_cm-1": 333, "symmetry": "E1 (⊥ c)", "relative_intensity": 14, "raman_active": true, "kinetic_energy": "Li 51%, O 46%"}, {"frequency_cm-1": 334, "symmetry": "B2", "relative_intensity": null, "raman_active": false, "kinetic_energy": "Li 84%"}, {"frequency_cm-1": 340, "symmetry": "E2", "relative_intensity": null, "raman_active": true, "kinetic_energy": "O 60%, Li 37%", "motion": "bends GeO₄ groups"}, {"frequency_cm-1": 347, "symmetry": "B1", "relative_intensity": null, "raman_active": false, "kinetic_energy": "O 77%, Li 23%"}, {"frequency_cm-1": 378, "symmetry": "A2", "relative_intensity": null, "raman_active": false, "kinetic_energy": "O 97%"}, {"frequency_cm-1": 379, "symmetry": "E2", "relative_intensity": null, "raman_active": true, "kinetic_energy": "Li 48%, O 40%"}, {"frequency_cm-1": 389, "symmetry": "E1 (⊥ c)", "relative_intensity": 6, "raman_active": true, "kinetic_energy": "Li 56%, O 43%"}, {"frequency_cm-1": 400, "symmetry": "E1 (⊥ c)", "relative_intensity": 1, "raman_active": true, "kinetic_energy": "Li 59%, O 41%"}, {"frequency_cm-1": 410, "symmetry": "A1 (∥ c)", "relative_intensity": 3, "raman_active": true, "kinetic_energy": "Li 78%"}, {"frequency_cm-1": 412, "symmetry": "E2", "relative_intensity": null, "raman_active": true, "kinetic_energy": "Li 77%, O 20%"}, {"frequency_cm-1": 419, "symmetry": "E1 (⊥ c)", "relative_intensity": 31, "raman_active": true, "kinetic_energy": "Li 88%"}, {"frequency_cm-1": 431, "symmetry": "E2", "relative_intensity": null, "raman_active": true, "kinetic_energy": "O 51%, Li 49%"}, {"frequency_cm-1": 434, "symmetry": "A2", "relative_intensity": null, "raman_active": false, "kinetic_energy": "Li 88%"}, {"frequency_cm-1": 443, "symmetry": "E2", "relative_intensity": null, "raman_active": true, "kinetic_energy": "Li 52%, O 47%"}, {"frequency_cm-1": 449, "symmetry": "A1 (∥ c)", "relative_intensity": 53, "raman_active": true, "kinetic_energy": "O 71%, Li 27%"}, {"frequency_cm-1": 461, "symmetry": "E1 (⊥ c)", "relative_intensity": 21, "raman_active": true, "kinetic_energy": "O 63%, Li 34%"}, {"frequency_cm-1": 463, "symmetry": "B1", "relative_intensity": null, "raman_active": false, "kinetic_energy": "Li 99%"}, {"frequency_cm-1": 465, "symmetry": "A1 (∥ c)", "relative_intensity": 2, "raman_active": true, "kinetic_energy": "Li 84%"}, {"frequency_cm-1": 465, "symmetry": "E1 (⊥ c)", "relative_intensity": 0, "raman_active": true, "kinetic_energy": "O 65%, Li 34%"}, {"frequency_cm-1": 477, "symmetry": "E2", "relative_intensity": null, "raman_active": true, "kinetic_energy": "O 58%, Li 42%"}, {"frequency_cm-1": 480, "symmetry": "B2", "relative_intensity": null, "raman_active": false, "kinetic_energy": "O 54%, Li 45%"}, {"frequency_cm-1": 484, "symmetry": "E1 (⊥ c)", "relative_intensity": 100, "raman_active": true, "kinetic_energy": "Li 64%, O 35%"}, {"frequency_cm-1": 489, "symmetry": "E2", "relative_intensity": null, "raman_active": true, "kinetic_energy": "Li 78%, O 22%"}, {"frequency_cm-1": 501, "symmetry": "E2", "relative_intensity": null, "raman_active": true, "kinetic_energy": "Li 77%, O 23%"}, {"frequency_cm-1": 517, "symmetry": "E1 (⊥ c)", "relative_intensity": 19, "raman_active": true, "kinetic_energy": "Li 81%, O 15%"}, {"frequency_cm-1": 524, "symmetry": "B2", "relative_intensity": null, "raman_active": false, "kinetic_energy": "Li 90%"}, {"frequency_cm-1": 555, "symmetry": "A1 (∥ c)", "relative_intensity": 32, "raman_active": true, "kinetic_energy": "Li 78%, O 21%"}, {"frequency_cm-1": 559, "symmetry": "E2", "relative_intensity": null, "raman_active": true, "kinetic_energy": "Li 93%"}, {"frequency_cm-1": 572, "symmetry": "E1 (⊥ c)", "relative_intensity": 10, "raman_active": true, "kinetic_energy": "Li 97%"}, {"frequency_cm-1": 584, "symmetry": "B1", "relative_intensity": null, "raman_active": false, "kinetic_energy": "Li 95%"}, {"frequency_cm-1": 603, "symmetry": "A2", "relative_intensity": null, "raman_active": false, "kinetic_energy": "Li 100%"}, {"frequency_cm-1": 615, "symmetry": "B2", "relative_intensity": null, "raman_active": false, "kinetic_energy": "Li 54%, O 38%"}, {"frequency_cm-1": 621, "symmetry": "E1 (⊥ c)", "relative_intensity": 3, "raman_active": true, "kinetic_energy": "Li 95%"}, {"frequency_cm-1": 636, "symmetry": "E2", "relative_intensity": null, "raman_active": true, "kinetic_energy": "Li 94%"}, {"frequency_cm-1": 642, "symmetry": "A1 (∥ c)", "relative_intensity": 2, "raman_active": true, "kinetic_energy": "Li 73%, O 26%"}, {"frequency_cm-1": 671, "symmetry": "B2", "relative_intensity": null, "raman_active": false, "kinetic_energy": "Li 75%, O 24%"}, {"frequency_cm-1": 680, "symmetry": "A1 (∥ c)", "relative_intensity": 18, "raman_active": true, "kinetic_energy": "O 62%, Li 26%", "motion": "stretches Ge–O antisymmetrically"}, {"frequency_cm-1": 745, "symmetry": "E2", "relative_intensity": null, "raman_active": true, "kinetic_energy": "O 81%, Ge 18%", "motion": "stretches Ge–O antisymmetrically"}, {"frequency_cm-1": 746, "symmetry": "E1 (⊥ c)", "relative_intensity": 48, "raman_active": true, "kinetic_energy": "O 80%, Ge 18%", "motion": "stretches Ge–O antisymmetrically"}, {"frequency_cm-1": 752, "symmetry": "B2", "relative_intensity": null, "raman_active": false, "kinetic_energy": "O 71%, Li 23%", "motion": "stretches Ge–O"}, {"frequency_cm-1": 766, "symmetry": "A1 (∥ c)", "relative_intensity": 3, "raman_active": true, "kinetic_energy": "O 93%", "motion": "stretches Ge–O symmetrically"}, {"frequency_cm-1": 783, "symmetry": "B2", "relative_intensity": null, "raman_active": false, "kinetic_energy": "O 82%", "motion": "stretches Ge–O"}]}, "structure": {"cell": {"a": 5.473, "c": 10.673}, "sites": [["Li", "4b", "1/3", "2/3", 0], ["Li", "6c", 0.3125, 0, 0.1399], ["Li", "6c", 0.3969, 0, 0.7793], ["Ge", "2a", 0, 0, 0.4108], ["O", "2a", 0, 0, 0.2427], ["O", "4b", "1/3", "2/3", 0.1911], ["O", "6c", 0.3065, 0, 0.9578]], "relaxed_in": "r²SCAN", "starting_structure": "a measured one from the Crystallography Open Database"}, "ground_state": {"method": "r²SCAN", "program": "dft", "energy_above_hull_meV_per_atom": 4, "magnetic_order": "none"}, "notes_on_the_results": {"notes": ["The Born charges, as means over directions and each element's atoms, are 0.96 for Li, 2.84 for Ge and −1.75 for O. A line's dipole needn't follow from the mean Born charges, since their principal values run from −2.18 to −1.42 for O.", "The remaining notes are on the crystal's structure and ground state.", "Learned potentials relaxed some other structures of this formula and put them higher, and DFT didn't calculate them, so one may still be lower."]}, "run_times": {"this_property": ["r²SCAN DFPT Γ-point phonons, permittivity and Born charges with their ground state (30 atoms, 75 k-points, further k-points of its own for the field's response): 2.3 min on 4 vCPUs (Intel Xeon 6975P-C)."]}}